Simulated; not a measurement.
{"formula": "NbMo2", "space_group": "Fmmm", "property": "relaxed structure and formation energy", "method": {"name": "r²SCAN", "program": "dft", "known_error": "On alloys and other crystals with few anions or none in our tests, it missed measured formation enthalpies by 0.05 eV per atom and volumes by 1.5% on average. Its competing phases and elements may have used any of our builds. Put on one zero, their energies agreed within 0.13 meV per atom in nine of ten, but about one magnetic run in fifty ended in another state."}, "notes": ["A learned potential took the relaxation's first steps, and DFT finished it. No distortion of lower symmetry was looked for, except any that an order of spins or orbitals brings, so the crystal may be unstable against one.", "The hull is built from a list of measured and predicted phases of these elements, in the same method. Most of those were relaxed by a learned potential and then loosely by DFT, which in a few left the potential's cell as it was.", "In our tests the cohesive energies of 22 transition metals missed by 0.4 eV per atom on average, and a compound carries its elements' errors in proportion.", "The states at the Fermi level are averaged over about 0.1 eV.", "The formation energy is relative to bcc Nb and bcc Mo."], "structure": {"cell": {"a": 3.193, "b": 4.545, "c": 13.504}, "sites": [["Nb", "4a", 0, 0, 0], ["Mo", "8i", 0, 0, 0.3301]], "relaxed_in": "r²SCAN", "before_relaxation": {"source": "a calculated one, made by putting other elements into a structure from the Materials Project or the Crystallography Open Database and relaxing it with the learned potential PET-OMat", "space_group": "Fmmm", "cell": {"a": 3.215, "b": 4.561, "c": 13.542}, "sites": [["Nb", "4a", 0, 0, 0], ["Mo", "8i", 0, 0, 0.3299]]}}, "values": {"formation_energy_eV_per_atom": -0.068, "energy_above_hull_meV_per_atom": 45, "cohesive_energy_eV_per_atom": 5.97, "band_gap_eV": 0.0, "states_at_fermi_level_per_eV_per_atom": 0.52, "unenhanced_sommerfeld_coefficient_mJ_per_K2_per_mol_of_atoms": 1.23, "density_g_per_cm3": 9.65, "volume_Å3_per_atom": 16.33, "magnetic_order": "none", "dimensions_of_bonding": 3, "is_polar": false, "nearest_neighbours_Å": {"Mo–Mo": 2.69, "Nb–Nb": 2.78}, "neighbours": {"Nb": "6 Nb (4 at 2.78 and 2 at 3.19 Å) and 8 Mo (4 at 2.80 and 4 at 3.23 Å)", "Mo": "10 Mo (6 at 2.69 to 2.78 and 4 at 3.14 to 3.19 Å) and 4 Nb (2 at 2.80 and 2 at 3.23 Å)"}, "lowest_mixture_of_other_formulas": [{"formula": "Nb2Mo3", "space_group": "I4/mmm", "share_of_atoms": 0.556, "formation_energy_eV_per_atom": -0.128, "structure_is_by_analogy": true}, {"formula": "NbMo3", "space_group": "Fm-3m", "share_of_atoms": 0.444, "formation_energy_eV_per_atom": -0.089, "structure_is_from": "OQMD"}], "energy_above_that_mixture_meV_per_atom": 42}, "notes_on_the_results": {"notes": ["The crystal lies 45 meV per atom above another structure of this formula, one from OQMD in space group I4/mmm. That structure has a formation energy of −0.114 eV per atom and 16.3 Å³ per atom, and is listed with 3 atoms in its primitive cell. On its own mesh of k-points, that structure's gap is zero in r²SCAN.", "No lower state came from starting with parallel or opposed spins."]}, "run_times": {"relaxation_and_ground_state": ["The learned potential PET-MAD, first guess at the structure, which DFT may not use (3 atoms): 9 s on 4 vCPUs (Intel Xeon).", "r²SCAN single point, 10 runs: from 4 s (3 atoms, 648 k-points, light settings) to 13 s (6 atoms, 384 k-points, spin-polarised, light settings) on 4 vCPUs, summing to 78 s.", "r²SCAN single point (6 atoms, 384 k-points, spin-polarised, light settings): 7 s on 16 vCPUs (AMD EPYC).", "r²SCAN relaxation, 2 runs (3 atoms): 7 s (768 k-points, 6 steps) and 92 s (4,608 k-points, 5 steps) on 4 vCPUs (AMD EPYC).", "r²SCAN single point with band energies (3 atoms, 945 k-points, bands at 711 k-points): 15 s on 4 vCPUs (Intel Xeon Platinum 8124M).", "Together these used 15 vCPU-minutes."]}}